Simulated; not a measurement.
{"formula": "KAu2O4", "space_group": "I4_1/a", "property": "plasma frequency and Fermi velocity", "method": {"name": "r²SCAN", "program": "The DFT code and BoltzTraP2 26.3.1", "known_error": "In our tests on 28 metals, its plasma frequencies missed the measured ones by 13% in the median and were mostly too high, most of all in the magnets Fe and FeSn, at 1.7 and 2.6 times the measured."}, "notes": ["BoltzTraP2 interpolated the bands from 376 irreducible k-points. The sums over the Fermi surface are at 300 K, without spin–orbit coupling. The plasma frequency is Drude's, unscreened. All electrons are taken to have one mean free path λ, which isn't calculated. Correlations that make electrons heavier are left out.", "These are the figures of the magnetic order that is given, and can change much with that order.", "The remaining notes are on the crystal's structure and ground state.", "Without a U, r²SCAN can turn an insulating oxide or halide with moments into a metal.", "r²SCAN can give a metal moments that are too large, or that the real one lacks, and can choose the wrong order."], "caution": "The crystal's structure or ground state is in some doubt; see the notes after the results.", "values": {"plasma_frequency_eV": 1.74, "rms_fermi_velocity_1e5_m_per_s": 2.36, "resistivity_times_mean_free_path_1e-16_ohm_m2": 39.5, "lowest_plasma_frequency_eV": 1.44, "highest_plasma_frequency_eV": 2.23, "resistivity_times_mean_free_path_along_best_axis_1e-16_ohm_m2": 25.0, "resistivity_times_mean_free_path_along_worst_axis_1e-16_ohm_m2": 55.7, "spin_polarisation_of_current_percent": -100}, "structure": {"origin_choice": 2, "cell": {"a": 6.518, "c": 10.119}, "sites": [["K", "4a", 0, 0.25, 0.125], ["Au", "8d", 0, 0, 0.5], ["O", "16f", 0.147, 0.0056, 0.3298]], "relaxed_in": "r²SCAN", "starting_structure": "a calculated one from the Alexandria database"}, "ground_state": {"method": "r²SCAN", "program": "dft", "energy_above_hull_meV_per_atom": 0, "magnetic_order": "ferromagnetic", "kind_of_order_is_decided_in_this_method": false}, "notes_on_the_results": {"notes": ["The plasma frequency is 1.44 eV in the ab plane and 2.23 along c, with a root mean square of 1.74.", "The resistivity times λ is 55.7 × 10⁻¹⁶ Ω m² in the ab plane and 25.0 along c, with a harmonic mean of 39.5.", "The mean plasma frequency is 0.00 eV for the majority spin and 1.74 eV for the minority spin, which add in squares. In these sums the two spins have 0.00 and 0.32 states per eV and atom. With one relaxation time, the current's spin polarisation is 100%, in favour of the minority spin.", "The remaining notes are on the crystal's structure and ground state.", "The magnetic order is undecided, since the lowest states are too close to rank with confidence."]}, "run_times": {"this_property": ["r²SCAN single point with band energies, 5 runs (14 atoms, 432 k-points, spin-polarised): from 24 s (bands at 52 k-points) to 60 s (bands at 376 k-points) on 16 vCPUs (Intel Xeon), summing to 3.5 min.", "BoltzTraP2, band interpolation and Boltzmann transport, 3 runs (14 atoms, 7 bands): from 2 s (52 irreducible k-points) to 5 s (376 irreducible k-points) on 4 vCPUs (AMD EPYC), summing to 10 s.", "Together these used 57 vCPU-minutes."]}}